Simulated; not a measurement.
{"formula": "Nb5Ga3", "space_group": "I4/mcm", "property": "relaxed structure and ground state", "method": {"name": "r²SCAN+D3", "program": "dft", "in_general": "The crystal is relaxed with density functional theory in a plane-wave PAW code, using r²SCAN+D3, with spin. That is r²SCAN, a meta-GGA functional, with the D3(BJ) correction for dispersion forces. DFT starts from a learned potential's guess (PET-MAD or PET-OMat) where that lies near the starting structure, and from the starting structure too where the guess goes far. A few collinear magnetic orders are tried wherever a moment survives, and the relaxation keeps the starting symmetry unless such an order lowers it. All this is at 0 K, for perfectly ordered crystals, without zero-point energy, spin–orbit coupling or a Hubbard U. D3 adds an attraction between pairs of atoms, whose strength goes by their elements and their numbers of neighbours. It is used with Becke–Johnson damping and without its three-body term. D4 has one, but its pair terms differ too, since they depend on charges and have other fitted numbers. In the binding between layers, chains or molecules, that difference outweighed the triples in about half of 38 crystals that we compared. For some elements the pairs' strength can change abruptly with the number of neighbours, which put steps of up to 75 meV per atom in the energies of their measured crystals as we scaled the cells. Such steps turned up with Cr, Mn, Fe, Co, Ni, Ge, Mo, Tc, Ru, Pd, In, Sn, W, Re, Tl and Pb, though seldom with some of them."}, "values": {"volume_Å3_per_atom": 16.55, "density_g_per_cm3": 8.45, "formation_energy_eV_per_atom": -0.424, "band_gap_eV": 0.0, "magnetic_order": "none"}, "structure": {"cell": {"a": 10.268, "c": 5.024}, "sites": [["Nb", "4b", 0, 0.5, 0.25], ["Nb", "16k", 0.0761, 0.2207, 0], ["Ga", "4a", 0, 0, 0.25], ["Ga", "8h", 0.1652, 0.6652, 0]], "relaxed_in": "r²SCAN+D3", "starting_structure": "a calculated one from the Alexandria database", "before_relaxation": {"space_group": "I4/mcm", "cell": {"a": 10.311, "c": 5.068}, "sites": [["Nb", "4b", 0, 0.5, 0.25], ["Nb", "16k", 0.0754, 0.2207, 0], ["Ga", "4a", 0, 0, 0.25], ["Ga", "8h", 0.1652, 0.6652, 0]]}}, "notes_on_the_results": {"notes": ["Relaxed Nb₅Ga₃: space group I4/mcm, 16 atoms in the primitive cell, 16.55 Å³ per atom, 8.45 g/cm³", "Neighbours: Nb1 has 10 Nb (2 at 2.51 and 8 at 3.23 Å) and 4 Ga at 2.71 Å. Nb2 has 6 Ga at 2.71 to 2.92 Å and 9 Nb at 2.95 to 3.39 Å. Ga1 has 2 Ga at 2.51 Å and 8 Nb at 2.71 Å. Ga2 has 10 Nb at 2.71 to 2.92 Å.", "Formation energy: −0.424 eV per atom, from bcc Nb (space group Im-3m) and α-Ga (space group Cmce).", "Magnetism: no moments. No lower state came from starting with parallel spins.", "Band gap (r²SCAN+D3): none, so it is a metal. The density of states at the Fermi level, averaged over about 0.1 eV, is 0.51 per eV per atom."]}, "run_times": {"this_calculation": ["The learned potential PET-MAD, first guess at the structure, which DFT may not use (16 atoms): 9 s on 4 vCPUs (Intel Xeon).", "r²SCAN+D3 single point, 5 runs (16 atoms): from 11 s (45 k-points, spin-polarised) to 22 s (160 k-points, spin-polarised, light settings) on 4 vCPUs (AMD EPYC), summing to 83 s.", "r²SCAN+D3 relaxation (16 atoms, 160 k-points, 6 steps): 13 s on 16 vCPUs (Intel Xeon).", "r²SCAN+D3 single point with band energies (16 atoms, 160 k-points, bands at 129 k-points): 9 s on 16 vCPUs (AMD EPYC).", "s-dftd3, D3 dispersion energies at several volumes (16 atoms): 1 s on 4 vCPUs (Intel Xeon).", "Together these used 12 vCPU-minutes."]}}